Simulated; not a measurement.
{"formula": "InTe", "space_group": "Fm-3m", "property": "relaxed structure and ground state", "method": {"name": "vdW-DF2", "program": "VASP 6.6.1", "in_general": "The crystal is relaxed with density functional theory in VASP, a plane-wave PAW code, using vdW-DF2, a nonlocal van der Waals functional, with spin. DFT starts from a learned potential's guess (PET-MAD or PET-OMat) where that lies near the starting structure, and from the starting structure too where the guess goes far. A few collinear magnetic orders are tried wherever a moment survives, and the relaxation keeps the starting symmetry unless such an order lowers it. All this is at 0 K, for perfectly ordered crystals, without zero-point energy, spin–orbit coupling or a Hubbard U. VASP gives the energies, forces and stresses, and our own optimiser moves the atoms and the cell, with the stress corrected for the finite cutoff."}, "structure": {"cell": {"a": 6.579}, "sites": [["In", "4a", 0, 0, 0], ["Te", "4b", 0.5, 0.5, 0.5]], "relaxed_in": "vdW-DF2", "starting_structure": "a measured one from the Crystallography Open Database", "before_relaxation": {"space_group": "Fm-3m", "cell": {"a": 6.16}, "sites": [["In", "4a", 0, 0, 0], ["Te", "4b", 0.5, 0.5, 0.5]]}}, "values": {"volume_Å3_per_atom": 35.6, "density_g_per_cm3": 5.65, "formation_energy_eV_per_atom": -0.318, "band_gap_eV": 0.0, "magnetic_order": "none"}, "measured": ["Measured at an unlisted temperature: a = 6.160 Å (Science 147, 1569, 1965; COD 1539306). That crystal was made under high pressure. The relaxed volume is 21.8% larger."], "notes_on_the_results": {"notes": ["Relaxed InTe: space group Fm-3m, 2 atoms in the primitive cell, 35.60 Å³ per atom, 5.65 g/cm³", "Neighbours: In has 6 Te at 3.29 Å [InTe₆ octahedron]. Te has 6 In at 3.29 Å.", "Formation energy: −0.318 eV per atom, from tetragonal In (space group I4/mmm) and trigonal Te (space group P3_121).", "Magnetism: no moments survive from a start with parallel spins.", "Band gap (vdW-DF2): none, so it is a metal. The density of states at the Fermi level, averaged over about 0.1 eV, is 0.68 per eV per atom."]}, "run_times": {"this_calculation": ["VASP, vdW-DF2 single point (2 atoms, 4×4×4 k-mesh, spin-polarised, light settings): 17 s on 16 vCPUs (AMD EPYC).", "The learned potential PET-OMat, finite-difference Hessian to precondition DFT's relaxation, 3 runs (2 atoms): 8 to 9 s each on 4 vCPUs (AMD EPYC), summing to 25 s.", "VASP, vdW-DF2 relaxation, 3 runs (2 atoms): from 36 s (9×9×9 k-mesh, 3 steps) to 61 s (9×9×9 k-mesh, 4 steps) on 16 vCPUs, summing to 2.5 min.", "VASP, vdW-DF2 single point with band energies (2 atoms, 9×9×9 k-mesh, bands at 72 k-points): 21 s on 16 vCPUs (Intel Xeon).", "Together these used 52 vCPU-minutes."]}}